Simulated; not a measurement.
{"formula": "K3PuO4", "space_group": "Cmmm", "property": "band gap", "method": {"name": "HSE06, without phonons or spin–orbit coupling", "program": "dft", "known_error": "We have no test on such magnets, and in our tests on four magnetic dioxides of actinides HSE06 missed the measured gap by 0.3 eV on average."}, "notes": ["Whether the gap is direct is judged in the zone of the magnetic cell, which is twice as large as the crystal's primitive cell and folds its bands.", "Spin–orbit coupling, which is left out, splits a partly filled f shell, and may change this gap markedly.", "The remaining notes are on the crystal's structure and ground state.", "A partly filled 5f shell has several states in r²SCAN, and a calculation can end in one that is up to 0.1 eV per atom above the lowest, with another gap and another ranking of the magnetic orders.", "r²SCAN puts the filled 5f levels of plutonium too high and the empty ones too low, so the real gap may be much wider than r²SCAN's, as it was by 1.5 to 2 eV in our tests of three dioxides.", "r²SCAN can choose the wrong magnetic order, or give one to a crystal that really has none."], "caution": "The crystal's structure or ground state is in some doubt; see the notes after the results.", "values": {"band_gap_eV": 3.12, "gap_type": "indirect, but nearly direct", "least_direct_gap_eV": 3.15, "band_gap_with_spin_orbit_eV": null}, "structure": {"cell": {"a": 7.325, "b": 10.785, "c": 3.561}, "sites": [["K", "2a", 0, 0, 0], ["K", "4f", 0.25, 0.25, 0.5], ["Pu", "2b", 0.5, 0, 0], ["O", "4h", 0.2958, 0, 0.5], ["O", "4i", 0, 0.3192, 0]], "relaxed_in": "r²SCAN", "starting_structure": "a calculated one from the Open Quantum Materials Database"}, "ground_state": {"method": "r²SCAN", "program": "dft", "energy_above_hull_meV_per_atom": 0, "band_gap_eV": 1.27, "band_gap_with_spin_orbit_eV": 1.23, "magnetic_order": "antiferromagnetic"}, "notes_on_the_results": {"notes": ["HSE06 with spin–orbit coupling isn't set up here for magnets. The change that the coupling makes in r²SCAN would leave a gap of 3.08 eV, but what it does to this partly filled shell there needn't hold in HSE06.", "The remaining notes are on the crystal's structure and ground state.", "The ground state's moments on plutonium are the spins alone, without the orbital moments that spin–orbit coupling brings. The real moments on plutonium, and their order, may be quite different, or they may vanish."]}, "run_times": {"this_property": ["HSE06 single point with band energies, 2 runs (16 atoms, 36 k-points, bands at 3 k-points, spin-polarised): 2.0 to 3.2 min each on 16 vCPUs.", "PBEsol+U single point, 2 runs (16 atoms, 8 k-points, spin-polarised): 4 to 10 s each on 4 vCPUs.", "PBEsol+U search for the lowest filling of the orbitals (16 atoms, 8 k-points, spin-polarised, light settings): 30 s on 4 vCPUs (Intel Xeon).", "Together these used 86 vCPU-minutes."]}}